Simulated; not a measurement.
{"formula": "MnAuZn2", "space_group": "Fm-3m", "property": "Mössbauer parameters", "of": {"nucleus": "197Au"}, "method": {"name": "r²SCAN", "program": "dft", "known_error": "In our tests on ten salts, and no alloy, its splittings missed the measured ones by 0.4 mm/s on average, and by as much where they were small."}, "notes": ["The parameters are for atoms at rest. They are calculated with harder PAW data than usual. Velocities are for the γ ray of 77.3 keV.", "The hyperfine field rests on the calculated magnetic order, leaves out its orbital and dipolar parts, which can be as large, and isn't given as a value. It has hardly been tested at this nucleus, and may be several times off.", "The line was fitted to shifts from −1.47 to +2.45 mm/s, so one outside that range may be further off.", "The values leave out spin–orbit coupling.", "The remaining notes are on the crystal's structure and ground state.", "r²SCAN can give a metal moments that are too large, or that the real one lacks, and can choose the wrong order."], "values": {"sites": {"Au": {"isomer_shift_mm_per_s": null, "quadrupole_splitting_mm_per_s": 0, "contact_hyperfine_field_T": null}}}, "structure": {"cell": {"a": 6.2}, "sites": [["Mn", "4a", 0, 0, 0], ["Au", "4b", 0.5, 0.5, 0.5], ["Zn", "8c", 0.25, 0.25, 0.25]], "relaxed_in": "r²SCAN", "starting_structure": "a calculated one from the Open Quantum Materials Database"}, "ground_state": {"method": "r²SCAN", "program": "dft", "energy_above_hull_meV_per_atom": 36, "magnetic_order": "ferromagnetic"}, "notes_on_the_results": {"notes": ["At Au the isomer shift comes out as +2.51 mm/s.", "At Au the calculation gives a contact hyperfine field of +3.1 T, counted as positive along the crystal's net spin moment.", "By Löwdin's projections, Au's d orbitals hold 9.73 electrons. These counts move charge from anions to cations, so they compare only between sites with like neighbours, and to about 0.03 electron.", "The isomer shift is against a source in Pt, from the density at the nucleus by a straight line that is fitted to the measured shifts of 12 sites. It misses those by nearly a fifth of their range, so the shift isn't given as a value."]}, "run_times": {"this_property": ["r²SCAN single point with electric field gradients (4 atoms, 26×26×26 k-mesh, spin-polarised, 800 eV cutoff): 62 s on 16 vCPUs (AMD EPYC).", "r²SCAN single point with electric field gradients (4 atoms, 19×19×19 k-mesh, spin-polarised, 800 eV cutoff): 99 s on 4 vCPUs (AMD EPYC).", "r²SCAN single point (4 atoms, 15×15×15 k-mesh, spin-polarised): 35 s on 4 vCPUs (AMD EPYC).", "Together these used 25 vCPU-minutes."]}}